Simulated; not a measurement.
{"formula": "Rb3Mn2I2Br5", "space_group": "I4/mmm", "property": "magnetic ground state among collinear orders", "method": {"name": "r²SCAN+U+rVV10 (U = 1.7 eV on Mn)", "program": "dft", "known_error": "On oxides and halides with a U in our tests, it told rightly whether a magnet has a net moment or is an antiferromagnet in 158 of 184, missed measured ordered moments by 0.3 μB on average, and gave an order to 10 of 11 that really have none. Its competing phases and elements may have used any of our builds. Put on one zero, their energies agreed within 0.13 meV per atom in nine of ten, but about one magnetic run in fifty ended in another state."}, "notes": ["The moments are spins alone, and a site's is that within a sphere whose radius is about 0.4 of its atom's shortest bond.", "The values with spin–orbit coupling rest on a further run, with no atom moved and the spins started along c. All the others leave it out.", "In our tests on five chlorides and bromides, the gap in r²SCAN with a U was up to 1.5 eV too narrow.", "With spin–orbit coupling a gap in r²SCAN+U+rVV10 is usually too narrow, so it needn't be nearer the real one than the gap without."], "caution": "Some of these results are doubtful; see the notes after them.", "structure": {"cell": {"a": 5.348, "c": 28.402}, "sites": [["Rb", "2a", 0, 0, 0], ["Rb", "4e", 0, 0, 0.1746], ["Mn", "4e", 0, 0, 0.4043], ["I", "4e", 0, 0, 0.3035], ["Br", "2b", 0, 0, 0.5], ["Br", "8g", 0, 0.5, 0.091]], "relaxed_in": "r²SCAN+U+rVV10 (U = 1.7 eV on Mn)", "starting_structure": "a calculated one from the Alexandria database"}, "values": {"magnetic_order": "antiferromagnetic", "kind_of_order_is_decided_in_this_method": true, "net_moment_μB_per_formula_unit": 0.0, "site_moments_μB": {"Mn": [4.52, -4.52]}, "with_spin_orbit": {"sizes_of_spin_moments_μB": {"Mn": 4.52}}, "without_it_on_the_same_k_points": {"sizes_of_spin_moments_μB": {"Mn": 4.52}}, "list_of_orders": [{"order": "the ground state's order (spins opposed in all of the Mn–Mn pairs at 5.35 Å, all at 5.44 Å and half at 9.55 Å)", "energy_meV_per_magnetic_atom": -29}, {"order": "spins opposed in all of the Mn–Mn pairs at 5.35 Å, none at 5.44 Å and half at 9.55 Å", "energy_meV_per_magnetic_atom": -27}, {"order": "spins opposed in half of the Mn–Mn pairs at 5.35 Å, all at 5.44 Å and half at 9.55 Å", "energy_meV_per_magnetic_atom": -20}, {"order": "spins opposed in half of the Mn–Mn pairs at 5.35 Å, none at 5.44 Å and half at 9.55 Å", "energy_meV_per_magnetic_atom": -15.2}, {"order": "parallel spins", "energy_meV_per_magnetic_atom": 0}]}, "ground_state": {"method": "r²SCAN+U+rVV10", "program": "dft", "energy_above_hull_meV_per_atom": 0}, "notes_on_the_results": {"notes": ["By their coarse meshes of k-points, the list's energies can be several meV off.", "Spins are opposed in all of the Mn–Mn pairs at 5.35 Å and in all at 5.44 Å. The pairs that Br bridges at over 140° are Mn–Br–Mn at 5.35 Å (174°) and 5.44 Å (180°), all opposed.", "This is the lowest state found from eight collinear starts. The list's distances and energies, per Mn, are from rougher runs with fewer k-points, on the structure relaxed from parallel spins. With the full k-points, and relaxed only where that promised a gain, this state lies 29 meV per Mn below parallel spins. Relaxing this order promised next to no gain, so its structure is the one to which the parallel start relaxed. The list leaves out further states, from −8.2 up."]}}